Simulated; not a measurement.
{"formula": "AgPtScO4", "space_group": "Imma", "property": "band gap under pressure", "method": {"name": "r²SCAN, from cells of slightly less and more volume with the shape and atoms relaxed, at 0 K", "program": "dft", "known_error": "In our tests of r²SCAN on nine mostly stiff crystals without moments, the gap's dE/d ln V was on average 1.0 eV from the measured one and its dE/dP 7 meV per GPa, though a soft crystal's error per GPa can be many times that."}, "notes": ["The slopes leave out spin–orbit coupling, which can change them.", "The remaining notes are on the crystal's structure and ground state.", "r²SCAN puts Cu's and Ag's filled d levels too high, so such a compound's gap is typically 0.8 to 1.5 eV too narrow, and can close."], "caution": "Some of these results are doubtful; see the notes after them.", "values": {"gap_slope_with_pressure_meV_per_GPa": 3.8, "gap_slope_with_log_volume_eV": -0.54, "least_direct_gap_slope_with_log_volume_eV": 0.97, "hydrostatic_bulk_modulus_GPa": 141}, "structure": {"cell": {"a": 6.351, "b": 6.472, "c": 8.838}, "sites": [["Ag", "4e", 0, 0.25, 0.6264], ["Pt", "4c", 0.25, 0.25, 0.25], ["Sc", "4a", 0, 0, 0], ["O", "8h", 0, 0.0513, 0.2405], ["O", "8i", 0.2114, 0.25, 0.0199]], "relaxed_in": "r²SCAN", "starting_structure": "a calculated one from the Alexandria database"}, "ground_state": {"method": "r²SCAN", "program": "dft", "energy_above_hull_meV_per_atom": 91, "band_gap_eV": 1.29, "band_gap_with_spin_orbit_eV": 1.34, "magnetic_order": "none"}, "notes_on_the_results": {"notes": ["With 2% less and more volume (steps of 0.02 in ln V), and the shape and atoms relaxed, the pressure changes by +2.93 and −2.72 GPa, which is a bulk modulus of 141 GPa. Each 1% of volume changes a by 0.23%, b by 0.21% and c by 0.57%.", "The r²SCAN gap changes by +11 meV when squeezed and by −11 meV when stretched, so dE/d ln V is −0.54 eV and dE/dP is 3.8 meV per GPa.", "The least direct gap changes by −20 meV when squeezed and by +18 meV when stretched, so its dE/d ln V is 0.97 eV and its dE/dP is −6.8 meV per GPa.", "A slope of under 1 eV in the volume is within the method's error, so even its sign is unsure."]}, "run_times": {"this_property": ["r²SCAN relaxation in a fixed cell, 8 runs (14 atoms, 192 k-points): from 7 s (2 steps) to 13 s (4 steps) on 16 vCPUs (AMD EPYC), summing to 83 s.", "r²SCAN single point with band energies, 3 runs (14 atoms): from 11 s (48 k-points, bands at 56 k-points) to 12 s (4×4×4 k-mesh, bands at 55 k-points) on 4 vCPUs (AMD EPYC), summing to 35 s.", "Together these used 24 vCPU-minutes."]}}